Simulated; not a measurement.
{"formula": "BiI3", "space_group": "R-3", "property": "relaxed structure and ground state", "method": {"name": "r²SCAN+D4", "program": "dft", "in_general": "The crystal is relaxed with density functional theory in a plane-wave PAW code, using r²SCAN+D4, with spin. That is r²SCAN, a meta-GGA functional, with the D4 correction for dispersion forces. DFT starts from a learned potential's guess (PET-MAD or PET-OMat) where that lies near the starting structure, and from the starting structure too where the guess goes far. A few collinear magnetic orders are tried wherever a moment survives, and the relaxation keeps the starting symmetry unless such an order lowers it. All this is at 0 K, for perfectly ordered crystals, without zero-point energy, spin–orbit coupling or a Hubbard U. D4 adds an attraction between pairs of atoms, whose strength goes by their elements, their numbers of neighbours and their estimated charges, and a term for triples. For many elements the pairs' strength can change abruptly with the number of neighbours, which put steps of up to 40 meV per atom in the energies of their measured crystals as we scaled the cells. Such steps turned up with Be, Na, Mg, K, Ca, Cr, Mn, Fe, Co, Ni, Rb, Sr, Tc, Ru, Pd, In, Sn, Cs, Ba, Eu, Re, Os, Tl and Pb, though seldom with some of them. Smaller ones, of up to about 7 meV per atom, also turned up with some of the other elements, most often Mo and W.", "caveats": ["Spin–orbit coupling, which is left out, may narrow this gap. In our tests on 266 insulators with bismuth, pooled over methods from PBE and r²SCAN to hybrids and G₀W₀, it took 0.45 eV off the gap in the median, and up to 1.7."]}, "structure": {"cell": {"a": 7.61, "c": 21.13}, "sites": [["Bi", "6c", 0, 0, 0.1667], ["I", "18f", 0.007, 0.3353, 0.9187]], "relaxed_in": "r²SCAN+D4", "starting_structure": "a measured one from the Crystallography Open Database", "before_relaxation": {"space_group": "R-3", "cell": {"a": 7.516, "c": 20.718}, "sites": [["Bi", "6c", 0, 0, 0.1667], ["I", "18f", 0.002, 0.3415, 0.9195]]}}, "values": {"volume_Å3_per_atom": 44.15, "density_g_per_cm3": 5.54, "formation_energy_eV_per_atom": -0.525, "band_gap_eV": 2.77, "least_direct_gap_eV": 2.79, "magnetic_order": "none"}, "measured": ["Measured at an unlisted temperature: a = 7.516 Å and c = 20.718 Å (Zeitschrift für Kristallographie 123, 67, 1966; COD 8104287). The relaxed volume is 4.6% larger. In the measured cell, the relaxed fractional coordinates put every atom within 0.08 Å of its measured place."], "notes_on_the_results": {"notes": ["Relaxed BiI₃: space group R-3, 8 atoms in the primitive cell, 44.15 Å³ per atom, 5.54 g/cm³", "Neighbours: Bi has 6 I (3 at 3.09 and 3 at 3.10 Å) [BiI₆ octahedron]. I has 2 Bi at 3.09 and 3.10 Å (90° apart).", "The strongest bonds, judged by their lengths, form layers, and the shortest contact between those is I–I at 4.26 Å.", "Formation energy: −0.525 eV per atom, from rhombohedral Bi (space group R-3m) and solid I₂ (space group Cmce).", "Magnetism: no moments survive from a start with parallel spins.", "Band gap (r²SCAN+D4): 2.77 eV, indirect, from a point near k = (0.1, 0.08, 0.86) to the zone-boundary point k = (0, 0, 1.5). At their nearest, the two edges' k-points lie 0.24 Å⁻¹ apart. The least direct gap is 2.79 eV, at a point near k = (0, 0, 0.95). Spin–orbit coupling, which is left out, may narrow this gap. In our tests on 266 insulators with bismuth, pooled over methods from PBE and r²SCAN to hybrids and G₀W₀, it took 0.45 eV off the gap in the median, and up to 1.7. Here k is in the reciprocal axes of the conventional cell."]}, "run_times": {"this_calculation": ["r²SCAN+D4 single point (8 atoms, 3×3×3 k-mesh, spin-polarised): 9 s on 4 vCPUs (AMD EPYC).", "r²SCAN+D4 relaxation (8 atoms, 3×3×3 k-mesh, 6 steps): 14 s on 4 vCPUs (AMD EPYC).", "r²SCAN+D4 relaxation (8 atoms, 5×5×5 k-mesh, 5 steps): 7 s on 16 vCPUs (AMD EPYC).", "r²SCAN+D4 single point with band energies, 3 runs (8 atoms, 3×3×3 k-mesh): from 8 s (bands at 24 k-points) to 15 s (bands at 52 k-points) on 4 vCPUs (AMD EPYC), summing to 31 s.", "Together these used 5.5 vCPU-minutes."]}}